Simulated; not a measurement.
{"formula": "Ba3Au4Zn2", "space_group": "C2/m", "property": "Mössbauer parameters", "of": {"nucleus": "197Au"}, "method": {"name": "r²SCAN", "program": "dft", "known_error": "Those of linear gold(I) were 11 to 38% too small, and those of square-planar gold(III) up to 1.9 mm/s off, most of all where the measured one is near zero."}, "notes": ["Spin–orbit coupling is left out, which can move the gradients at and beside Au. In our tests it moved some heavy elements' by next to nothing, and Bi's in Bi₂Se₃ by over half.", "The line was fitted to shifts from −1.47 to +2.45 mm/s, so one outside that range may be further off."], "values": {"sites": {"Au1": {"isomer_shift_mm_per_s": null, "quadrupole_splitting_mm_per_s": 2.65, "Vzz_1e21_V_per_m2": 24.7, "asymmetry": 0.28, "Vzz_axis": "at 89° to its shortest bond (to Zn)"}, "Au2": {"isomer_shift_mm_per_s": null, "quadrupole_splitting_mm_per_s": 2.83, "Vzz_1e21_V_per_m2": 25.3, "asymmetry": 0.57, "Vzz_axis": "at 87° to its shortest bond (to Zn)"}}}, "structure": {"cell": {"a": 12.097, "b": 4.646, "c": 9.305, "beta": 105.1}, "sites": [["Ba", "2a", 0, 0, 0], ["Ba", "4i", 0.3375, 0, 0.3277], ["Au", "4i", 0.0641, 0, 0.3854], ["Au", "4i", 0.2866, 0, 0.9322], ["Zn", "4i", 0.385, 0, 0.7135]], "relaxed_in": "r²SCAN", "starting_structure": "a calculated one from the Alexandria database"}, "ground_state": {"method": "r²SCAN", "program": "dft", "energy_above_hull_meV_per_atom": 0, "magnetic_order": "none"}, "notes_on_the_results": {"notes": ["The parameters are for atoms at rest. Velocities are for the γ ray of 77.3 keV. The splitting has the sign of eQVzz, for the ground level's tabulated quadrupole moment Q of +547 mb (Stone, IAEA, INDC(NDS)-0833, 2021). A site's number counts its element's sites in the structure's order.", "At Au1 the isomer shift comes out as +5.78 mm/s.", "At Au2 the isomer shift comes out as +5.97 mm/s.", "By Löwdin's projections in the DFT code, Au1's d orbitals hold 9.75 electrons, and dxy + dx²−y² − (dxz + dyz)/2 − dz² is −0.01, with z along the axis of Vzz; Au2's d orbitals hold 9.74 electrons, and dxy + dx²−y² − (dxz + dyz)/2 − dz² is 0.00, with z along the axis of Vzz. These counts move charge from anions to cations, so they compare only between sites with like neighbours, and to about 0.03 electron. A positive imbalance makes Vzz more positive, but uneven p orbitals, which aren't counted, often outweigh it.", "The isomer shift is against a source in Pt, from the density at the nucleus by a straight line that is fitted to the measured shifts of 12 sites. It misses those by nearly a fifth of their range, so the shift isn't given as a value."]}, "run_times": {"this_property": ["r²SCAN single point with electric field gradients (9 atoms, 1,600 k-points): 36 s on 16 vCPUs (Intel Xeon).", "r²SCAN single point with electric field gradients on a coarser k-mesh as a check (9 atoms, 768 k-points): 59 s on 4 vCPUs (Intel Xeon).", "r²SCAN single point (9 atoms, 432 k-points): 25 s on 16 vCPUs (AMD EPYC).", "Together these used 20 vCPU-minutes."]}}